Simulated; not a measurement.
{"formula": "Sc10Ge3Si3", "space_group": "P-62m", "property": "optical response and colour of a metal", "method": {"name": "r²SCAN", "program": "dft", "known_error": "In our tests on 21 metals, its reflectance near 633 nm missed the measured one by 4 percentage points in the median, but by 19 to 28 in copper, TiN and AuAl₂, and in an earlier test by 38 in VN."}, "notes": ["The spectrum is that of independent particles, without local fields or spin–orbit coupling. The free electrons' damping isn't calculated, but taken as 0.1 eV. The transitions between bands are smeared by 0.1 eV, and their lifetimes, which would smooth peaks and dips, are left out.", "A reflectance is a flat surface's at normal incidence, and the colour is that of its mirror reflection in daylight. They and ε are means over polarisations. The film is free-standing and has that mean ε, and the sunlight is AM1.5G. The sphere is far smaller than the wavelength, and a value for a range is a mean over photon energy.", "The lowest plasmon is taken as the first energy at which ε₁ rises through zero with an ε₂ under 2, or under 5 if that zero is sharp. The strongest peak of energy loss can lie far higher. Over 8 eV ε₁ often grazes zero, so the plasmon can be many eV wide, and another zero could have counted. Its energy hasn't been tested against measurement."], "values": {"unscreened_plasma_energy_of_free_electrons_eV": 1.74, "least_unscreened_plasma_energy_over_polarisations_eV": 1.59, "polarisation_of_plasmon_and_onset": "across c", "lowest_plasmon_eV": 15.53, "interband_onset_eV": null, "reflectance_percent": {"450 nm": 46, "550 nm": 52, "633 nm": 51, "650 nm": 51}, "permittivity_at_633_nm": {"ε1": 4.7, "ε2": 21}, "interband_ε2": {"0.5 eV": 26, "0.75 eV": 20, "1 eV": 21, "1.25 eV": 19, "1.5 eV": 24, "2 eV": 20, "3 eV": 13, "5 eV": 9.2}, "colour_CIELAB": {"L*": 76, "a*": -1, "b*": 4, "C*": 4}, "sunlight_absorbed_by_an_opaque_piece_percent": 50, "daylight_through_a_10_nm_film_percent": 24, "width_of_hyperbolic_range_eV": 0.0, "absorption_of_a_small_sphere_in_water_um2_per_um3": {"400 to 700 nm": 15, "700 to 1350 nm": 4.4}, "mean_interband_ε2_from_800_to_2500_nm": 21}, "structure": {"cell": {"a": 7.91, "c": 5.869}, "sites": [["Sc", "3f", 0.2415, 0, 0], ["Sc", "3g", 0.7585, 0, 0.5], ["Sc", "4h", "1/3", "2/3", 0.2529], ["Ge", "3f", 0.606, 0, 0], ["Si", "3g", 0.3934, 0, 0.5]], "relaxed_in": "r²SCAN", "starting_structure": "a guess, made by putting other elements into another crystal's structure, and relaxing or resizing it with learned potentials"}, "ground_state": {"method": "r²SCAN", "program": "dft", "energy_above_hull_meV_per_atom": 0, "magnetic_order": "none"}, "notes_on_the_results": {"notes": ["The free electrons' plasma energy is 1.74 eV (1.8 across c and 1.6 along c). The plasmon is given for light polarised across c, where the crystal conducts best. That polarisation's ε₁ first rises through zero at 0.46 eV, but with an ε₂ of 37 that is too damped to count as a plasmon. The lowest zero that is sharp, or has little loss, is the plasmon at 15.53 eV.", "Up to 8 eV, the mean ε₂ of the transitions between bands has a local peak of 11 at 5.5 eV. For light polarised across c, the ε₂ of the transitions between bands is already over 1 at 0.3 eV, the lowest energy that is looked at, so no onset is given. A clear window, in which it stays under 1 just above the plasmon, is looked for only where the plasmon lies under 5 eV.", "Between 0.5 and 5 eV, a small sphere of it in water absorbs with its most prominent peak at 3.39 eV, where its cross-section for each volume is 36 μm² per μm³ and ε is −2.5 + 7.6i for the polarisation that absorbs most. By 5 eV that cross-section has risen further, to 47. The sphere's plasmon needs ε₁ near −3.5 and a small ε₂.", "From 4.65 eV to 5.27 eV, ε₁ is negative for one polarisation and positive for another, and that is the widest of several such stretches. But to count as hyperbolic it has to be larger in size than ε₂ in both, and no such range is 0.05 eV wide. Within that stretch it comes nearest at 4.88 eV, where ε is 2.8 + 9.0i across c and −2.0 + 8.5i along c."]}, "run_times": {"this_property": ["r²SCAN single point with independent-particle optics (16 atoms, 288 k-points, 226 bands, k·p interpolation between the k-points): 2.8 min on 4 vCPUs (AMD EPYC)."]}}